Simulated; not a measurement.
{"property": "formation energy and charge levels of a defect in a 2D semiconductor or insulator", "host": "monolayer GaS (GaSe type)", "formula": "GaS", "defect": "Al on a site of Ga beside a vacancy on a site of S", "symbol": "Al_Ga–v_S", "series": ["Atoms on a site of Ga, beside a vacancy on a site of S, in monolayer GaS, with what is put in changing", "Monolayers with Al on the site of a cation beside a vacancy on the site of an anion, with the host changing"], "method": "Plane-wave PAW DFT in our DFT code, on a free-standing monolayer that repeats only in its plane, with no symmetry and no vibrations. r²SCAN+rVV10 made 70 rough relaxations in a cell of 48 sites at one k-point, from different sites, remade bonds, random moves and net spins, and from the lowest neutral shapes among 120 relaxations in a learned potential. The search had no starts from the learned potential PET-MAD. In 3,051 other cases its starts gave a neutral form over 0.1 eV (4% of a typical gap) below the other first starts' in 1.0%, and such a form of another defect in 2.4%. That test covered only neutral states. r²SCAN+rVV10 relaxed the lowest few at each charge in the main cell of 144 sites at Γ, and HSE06, which has no dispersion here, relaxed the lowest few of those, and each charge's shape at the next. r²SCAN+rVV10 also tried HSE06's lowest. rev-vdW-DF2 relaxed only r²SCAN+rVV10's lowest, or failing that HSE06's. Each of these three functionals has its own lattice, which is held. Forces were brought under 0.025 eV/Å. The charges from −2 to +2 were tried. The screened hybrid is a single point on HSE06's structure. It is r²SCAN with a share of exact exchange that follows the sheet's calculated screening, from 15% at short range to 100% at long range. Spin–orbit coupling is only in the values that name it, which are single points with any moment along the normal. Each listed charge's lowest state in the main cell was tested by our DFT code's search for lower electronic states. A charged cell is corrected to a lone defect by our own form of the dielectric-slab correction (after Komsa and others, Phys. Rev. X 4, 031044), with r²SCAN+rVV10's static polarisabilities and the far atoms' potentials. The large cell has 256 sites.", "lab_check_and_known_error": "This kind missed its lab check for levels, sites and ionisation energies, and passed it for the type of doping. The levels were measured by tunnelling in Mo and W dichalcogenides on substrates, while these sheets are free, and are themselves uncertain by 0.1 to 0.35 eV. With spin–orbit shifts added, HSE06's one-electron levels missed 21 measured depths by 0.30 eV on average (14% of the gap, against a mark of 10%), mostly by being shallower, and ordered 87% of clearly different pairs rightly. Its charge transition levels missed 12 by 0.29 eV (15%), the screened hybrid's by 0.27 (14%), and both ordered only 55% rightly. HSE06 had the measured type of doping in 24 of 26 cases, and the site, shape or spin in 10 of 14, some of them measured on thicker crystals, and two hosts' ionisation energies missed by 3% on average. Before doubtful measurements were set aside those were 25 of 29, 10 of 15 and, for three hosts, 6%. No formation energy was checked against a measurement. In r²SCAN+rVV10, and mostly in Mo and W dichalcogenides, a cell about twice as large moved formation energies and levels by 0.02 eV on average (under 1% of the mean energy or gap), though a shallow carrier's can move by 0.2. In that functional VASP repeated 49 formation energies to 0.02 eV on average (0.7% of their mean size), and 99 levels to under 0.01 eV (0.3% of the gap). In 59 cases from across this kind, a search with three times the starts found an HSE06 state that was over 0.1 eV lower (4% of a typical gap) at 10 of 195 charges, by up to 0.85 eV, though at none in a Mo or W dichalcogenide.", "definitions": "A defect counts as named while its guests stay near their sites and no other atom leaves its own by most of a bond. Other defects of the same atoms, such as swaps, weren't searched in full. Charge transition levels are thermodynamic, between the lowest shapes and spins found at each charge, and include the weakly screened energy of charging a sheet in vacuum. Of the band gaps, only the screened hybrid's and G₀W₀'s have that energy too, so a level just beyond another method's edge (a negative depth) can be inside a free sheet's gap. The screened hybrid's depths can be a few tenths of an eV too large, as its gap is mostly wider than G₀W₀'s and lacks spin–orbit coupling. A substrate or a dielectric would narrow the gap, and make donors and acceptors shallower. A carrier spreads over the cell if its mean weight on the outer half of the atoms is over 60% of that on all. A charge that is only such a carrier isn't counted, and a method that doesn't hold a charge has no value for its levels. A defect that is positive at mid-gap acts as a donor, and one that is negative as an acceptor, while a neutral one may still be a deep trap. There two charges are given where a level lies within 0.1 eV, and a neutral defect's spread carrier counts as given up. The screening length is 2π times the in-plane polarisability. One-electron levels are Kohn–Sham eigenvalues above that method's valence band, aligned by the far atoms with no charge correction. They're among the ten bands on either side of the last filled one, less those that spread over the cell. Without spin or spin–orbit coupling each holds two electrons. HSE06's solid reservoirs have r²SCAN+rVV10's cells, which are scaled to its own minimum unless they hold layers, chains or molecules. In a limit that is rich in one of the host's elements, the monolayer sets the other's, and no further compound is considered. A method in which the monolayer is unstable against its elements has no such limits. Heights count from the bent sheet, and nearest atoms are in Å from the defect's middle, with z along the normal. Moments are Hirshfeld's. A small v is a vacancy.", "notes": ["In the screened hybrid the charge +2 is stable over less than 0.15 eV, which is within the method's error."], "host_values": {"lattice_constants_Å": {"HSE06": [3.598], "r²SCAN+rVV10": [3.577], "rev-vdW-DF2": [3.61]}, "bonds_in_HSE06_Å": {"Ga–S": [2.33], "Ga–Ga": [2.46]}, "band_gap_eV": {"HSE06": 3.24, "screened hybrid": 4.29, "r²SCAN+rVV10": 2.81, "rev-vdW-DF2": 2.43, "r²SCAN+rVV10 with spin–orbit coupling": 2.8, "G₀W₀ from r²SCAN, on HSE06's structure": 4.25}, "valence_band_from_the_vacuum_eV": {"HSE06": -6.78, "screened hybrid": -7.34, "r²SCAN+rVV10": -6.49, "rev-vdW-DF2": -6.45, "r²SCAN+rVV10 with spin–orbit coupling": -6.49}, "static_screening_length_in_r²SCAN+rVV10_Å": 32.8, "carriers_trapped_by_the_perfect_sheet": {"about": "In the same cells and methods, the sheet with no defect was searched for a pair of holes or of electrons that traps itself, from joined atoms and broken bonds, and in HSE06 for a single carrier, from a few distortions. A positive depth means that they are lower trapped than in the band, and a negative one that the state is metastable. No barrier to trapping was calculated, and none of this was checked against a measurement.", "states": [{"carriers": "two electrons", "structure_in_HSE06": "Of the host's atoms, these have drawn together: Ga–Ga from 4.36 to 2.71 Å. Of the host's atoms, these have drawn apart: Ga–S from 2.33 to 3.26 Å and Ga–S from 2.33 to 3.27 Å.", "transition": "(0/-2)", "below_the_conduction_band_eV": {"HSE06": -0.64, "screened hybrid": -0.13, "r²SCAN+rVV10": -0.77}}, {"carriers": "a hole", "structure_in_HSE06": "No bond is made or broken. The largest moment is 0.12 μB, on Ga.", "transition": "(+1/0)", "above_the_valence_band_eV": {"HSE06": -0.27, "screened hybrid": 0.25}}, {"carriers": "two holes", "structure_in_HSE06": "Of the host's atoms, these have drawn apart: Ga–Ga from 2.46 to 4.32 Å.", "transition": "(+2/0)", "above_the_valence_band_eV": {"HSE06": -0.43, "screened hybrid": 0.01, "r²SCAN+rVV10": -0.83}}]}, "formation_energy_eV_per_formula_unit": {"HSE06": -1.55, "r²SCAN+rVV10": -1.46, "rev-vdW-DF2": -1.28}}, "formation_energy_when_neutral_eV": {"from fcc Al, solid Ga (Cmce) and α-S": {"HSE06": 2.72, "r²SCAN+rVV10": 2.71, "rev-vdW-DF2": 2.27, "r²SCAN+rVV10 in the large cell": 2.73}, "on the two limits": "They are lower bounds, since a guest's own compounds with the host's elements may form first, which can raise them by several eV.", "Ga-rich, with Al from fcc Al": {"HSE06": 1.17, "r²SCAN+rVV10": 1.25, "rev-vdW-DF2": 0.99}, "S-rich, with Al from fcc Al": {"HSE06": 1.17, "r²SCAN+rVV10": 1.25, "rev-vdW-DF2": 0.99}}, "energy_to_part_it_into_its_two_neutral_defects_eV": {"HSE06": -0.25, "r²SCAN+rVV10": -0.24, "rev-vdW-DF2": -0.28}, "charge_with_the_Fermi_level_at_mid_gap": {"HSE06": "0", "screened hybrid": "0", "r²SCAN+rVV10": "0", "rev-vdW-DF2": "0"}, "charges_stable_within_the_gap": {"HSE06": [1, 0, -1], "screened hybrid": [2, 1, 0, -1, -2]}, "charge_transition_levels": [{"transition": "(+2/+1)", "caution": "Some of these results are doubtful; see the notes after them.", "from_the_vacuum_eV": {"HSE06": -6.8, "screened hybrid": -6.92, "r²SCAN+rVV10": -7.0, "rev-vdW-DF2": -7.0, "r²SCAN+rVV10 with spin–orbit coupling": -7.0, "r²SCAN+rVV10 in the large cell": -7.01}, "above_the_valence_band_eV": {"HSE06": -0.03, "screened hybrid": 0.41, "r²SCAN+rVV10": -0.5, "rev-vdW-DF2": -0.55, "r²SCAN+rVV10 with spin–orbit coupling": -0.51, "r²SCAN+rVV10 in the large cell": -0.52}, "below_the_conduction_band_eV": {"HSE06": 3.26, "screened hybrid": 3.88, "r²SCAN+rVV10": 3.31, "rev-vdW-DF2": 2.98, "r²SCAN+rVV10 with spin–orbit coupling": 3.31, "r²SCAN+rVV10 in the large cell": 3.32}, "notes_on_the_results": {"caution": ["In the screened hybrid the perfect sheet's own level for trapped holes is deeper than this one or within 0.2 eV of it, so in this step the defect holds them little better, if at all."]}}, {"transition": "(+1/0)", "from_the_vacuum_eV": {"HSE06": -6.34, "screened hybrid": -6.36, "r²SCAN+rVV10": -6.4, "rev-vdW-DF2": -6.44, "r²SCAN+rVV10 with spin–orbit coupling": -6.39, "r²SCAN+rVV10 in the large cell": -6.4}, "above_the_valence_band_eV": {"HSE06": 0.44, "screened hybrid": 0.97, "r²SCAN+rVV10": 0.1, "rev-vdW-DF2": 0.0, "r²SCAN+rVV10 with spin–orbit coupling": 0.1, "r²SCAN+rVV10 in the large cell": 0.09}, "below_the_conduction_band_eV": {"HSE06": 2.8, "screened hybrid": 3.32, "r²SCAN+rVV10": 2.71, "rev-vdW-DF2": 2.43, "r²SCAN+rVV10 with spin–orbit coupling": 2.71, "r²SCAN+rVV10 in the large cell": 2.72}}, {"transition": "(0/-1)", "from_the_vacuum_eV": {"HSE06": -4.2, "screened hybrid": -4.3, "r²SCAN+rVV10": -4.26, "rev-vdW-DF2": -4.4, "r²SCAN+rVV10 with spin–orbit coupling": -4.26, "r²SCAN+rVV10 in the large cell": -4.27}, "above_the_valence_band_eV": {"HSE06": 2.57, "screened hybrid": 3.03, "r²SCAN+rVV10": 2.23, "rev-vdW-DF2": 2.05, "r²SCAN+rVV10 with spin–orbit coupling": 2.23, "r²SCAN+rVV10 in the large cell": 2.22}, "below_the_conduction_band_eV": {"HSE06": 0.67, "screened hybrid": 1.26, "r²SCAN+rVV10": 0.57, "rev-vdW-DF2": 0.38, "r²SCAN+rVV10 with spin–orbit coupling": 0.57, "r²SCAN+rVV10 in the large cell": 0.59}}, {"transition": "(-1/-2)", "from_the_vacuum_eV": {"HSE06": -3.35, "screened hybrid": -3.36, "r²SCAN+rVV10": -3.34, "rev-vdW-DF2": -3.62, "r²SCAN+rVV10 with spin–orbit coupling": -3.34, "r²SCAN+rVV10 in the large cell": -3.35}, "above_the_valence_band_eV": {"HSE06": 3.42, "screened hybrid": 3.98, "r²SCAN+rVV10": 3.16, "rev-vdW-DF2": 2.83, "r²SCAN+rVV10 with spin–orbit coupling": 3.15, "r²SCAN+rVV10 in the large cell": 3.14}, "below_the_conduction_band_eV": {"HSE06": -0.18, "screened hybrid": 0.32, "r²SCAN+rVV10": -0.35, "rev-vdW-DF2": -0.4, "r²SCAN+rVV10 with spin–orbit coupling": -0.35, "r²SCAN+rVV10 in the large cell": -0.33}}], "agreement_of_the_methods": "HSE06, r²SCAN+rVV10 and rev-vdW-DF2 agree on the sign of the formation energy from the elements, and span 0.45 eV, or 17% of the largest. HSE06, screened hybrid, r²SCAN+rVV10 and rev-vdW-DF2 agree on its charge at mid-gap. From the vacuum, the 4 functionals' (+2/+1) levels span 0.20 eV, or 6% of HSE06's gap. From the vacuum, the 4 functionals' (+1/0) levels span 0.10 eV, or 3% of HSE06's gap. From the vacuum, the 4 functionals' (0/-1) levels span 0.20 eV, or 6% of HSE06's gap. From the vacuum, the 4 functionals' (-1/-2) levels span 0.28 eV, or 9% of HSE06's gap.", "states": [{"charge": 2, "method": "HSE06", "net_spin_μB": 0, "structure": "One Al lies 0.05 Å inwards and 0.51 Å sideways from a site of Ga, with 2 S at 2.22 Å and 1 Ga at 2.50 Å. A site of S is empty, and around it Ga–Ga is 4.35 Å, against 3.60 Å in the perfect sheet. The two sites are 2.33 Å apart.", "Bader_charges_e": ["Al +1.91"], "one_electron_levels_in_the_gap_eV": {"HSE06": ["1.62: empty, 59% on Ga, 25% on S, 16% on Al", "2.63 (×2): empty, 59% on Ga, 29% on S, 12% on Al", "3.09: empty, 52% on Ga, 44% on S"], "r²SCAN+rVV10 with spin–orbit coupling": ["1.06 (×2): empty", "2.12 (×2): empty", "2.19 (×2): empty", "2.65 (×2): empty"]}, "charge_correction_eV": 3.09, "nearest_atoms": ["Al 0.00 -1.29 1.14", "S 1.80 -1.82 2.31", "S -1.80 -1.82 2.31", "Ga 0.00 -0.83 -1.32", "Ga -2.18 2.55 1.02", "Ga 2.18 2.55 1.02", "Ga 1.81 -3.98 1.22", "Ga -1.81 -3.98 1.22", "S -1.80 4.39 2.28", "S 1.80 4.39 2.28", "S 3.58 1.30 2.28", "S -3.58 1.30 2.28", "Ga 3.61 -0.78 1.18", "Ga -3.61 -0.78 1.18"]}, {"charge": 1, "method": "HSE06", "net_spin_μB": 1, "structure": "One Al lies on a site of Ga, with 2 S at 2.26 Å and 1 Ga at 2.51 Å. A site of S is empty, and around it Ga–Ga is 3.64 Å, against 3.60 Å in the perfect sheet. The two sites are 2.34 Å apart.", "largest_moments_μB": ["Al 0.19", "Ga 0.18", "Ga 0.18"], "Bader_charges_e": ["Al +1.71"], "one_electron_levels_in_the_gap_eV": {"HSE06": ["0.49: up, filled, 51% on Ga, 33% on S, 16% on Al", "2.54: up, empty, 65% on Ga, 29% on S, 6% on Al", "2.73: up, empty, 46% on Ga, 29% on S, 25% on Al", "1.39: down, empty, 57% on Ga, 27% on S, 16% on Al", "2.87: down, empty, 63% on Ga, 31% on S, 6% on Al", "3.05: down, empty, 50% on Ga, 31% on S, 19% on Al"], "r²SCAN+rVV10 with spin–orbit coupling": ["0.24: filled", "0.82: empty", "2.05: empty", "2.29 (×2): empty", "2.52: empty"]}, "charge_correction_eV": 0.78, "nearest_atoms": ["Al 0.00 -1.06 1.17", "S -1.76 -1.99 2.24", "S 1.76 -1.99 2.24", "Ga 1.82 2.10 1.05", "Ga -1.82 2.11 1.05", "Ga 0.00 -1.01 -1.34", "S 1.76 4.09 2.22", "S -1.77 4.10 2.22", "S 3.52 1.07 2.23", "S -3.52 1.07 2.22", "Ga 1.78 -4.14 1.20", "Ga -1.79 -4.14 1.20", "Ga 3.60 -1.01 1.17", "Ga -3.60 -1.01 1.17"]}, {"charge": 0, "method": "HSE06", "net_spin_μB": 0, "structure": "One Al lies 0.25 Å sideways from a site of Ga, with 2 S at 2.31 Å and 1 Ga at 2.52 Å. A site of S is empty, and around it Ga–Ga is 3.05 Å, against 3.60 Å in the perfect sheet. The two sites are 2.34 Å apart.", "Bader_charges_e": ["Al +1.67"], "one_electron_levels_in_the_gap_eV": {"HSE06": ["0.00 (×2): filled, 65% on S, 34% on Ga", "0.44: filled, 49% on Ga, 41% on S, 11% on Al", "2.69: empty, 59% on Ga, 31% on S, 10% on Al", "2.88: empty, 50% on Ga, 32% on S, 18% on Al"], "r²SCAN+rVV10 with spin–orbit coupling": ["0.01 (×2): filled", "0.33 (×2): filled", "2.21 (×2): empty", "2.42 (×2): empty"]}, "nearest_atoms": ["Al 0.00 -0.92 1.19", "Ga 1.52 1.81 1.11", "Ga -1.53 1.81 1.11", "S -1.72 -2.08 2.20", "S 1.72 -2.08 2.20", "Ga 0.00 -1.09 -1.33", "S 3.45 0.93 2.20", "S -3.45 0.93 2.20", "S 1.73 3.91 2.20", "S -1.73 3.91 2.20", "Ga 1.77 -4.23 1.19", "Ga -1.77 -4.22 1.19", "Ga 3.58 -1.14 1.16", "Ga -3.58 -1.14 1.16"]}, {"charge": -1, "method": "HSE06", "net_spin_μB": 1, "structure": "One Al lies 0.10 Å outwards and 0.54 Å sideways from a site of Ga, with 2 S at 2.41 Å and 3 Ga at 2.52 and 2.80 (×2) Å. A site of S is empty, and around it Ga–Ga is 3.27 Å, against 3.60 Å in the perfect sheet. The two sites are 2.34 Å apart.", "largest_moments_μB": ["Ga 0.19", "Ga 0.18", "Al 0.11", "Ga 0.07", "Ga 0.07"], "Bader_charges_e": ["Al +1.67"], "one_electron_levels_in_the_gap_eV": {"HSE06": ["0.07: up, filled, 65% on S, 35% on Ga", "0.15: up, filled, 63% on S, 34% on Ga", "0.48: up, filled, 44% on Ga, 44% on S, 12% on Al", "1.77: up, filled, 57% on Ga, 31% on S, 11% on Al", "0.08: down, filled, 65% on S, 35% on Ga", "0.18: down, filled, 62% on S, 34% on Ga", "0.66: down, filled, 47% on Ga, 39% on S, 14% on Al", "2.66: down, empty, 58% on Ga, 31% on S, 11% on Al"], "r²SCAN+rVV10 with spin–orbit coupling": ["0.07 (×2): filled", "0.16 (×2): filled", "0.44: filled", "0.56: filled", "1.61: filled", "2.25: empty"]}, "charge_correction_eV": 0.77, "nearest_atoms": ["Al 0.00 -0.77 1.28", "Ga -1.64 1.50 1.16", "Ga 1.64 1.50 1.16", "S 1.72 -2.18 2.23", "S -1.72 -2.18 2.23", "Ga 0.00 -1.16 -1.21", "S -1.75 3.70 2.20", "S 1.75 3.70 2.20", "Ga 1.76 -4.30 1.24", "Ga -1.76 -4.30 1.24", "Ga 3.59 -1.28 1.21", "Ga -3.60 -1.28 1.21"]}, {"charge": -2, "method": "HSE06", "net_spin_μB": 0, "structure": "One Al lies 0.13 Å outwards and 0.71 Å sideways from a site of Ga, with 2 S at 2.52 Å and 3 Ga at 2.53 and 2.62 (×2) Å. A site of S is empty, and around it Ga–Ga is 3.38 Å, against 3.60 Å in the perfect sheet. The two sites are 2.33 Å apart.", "Bader_charges_e": ["Al +1.83"], "one_electron_levels_in_the_gap_eV": {"HSE06": ["0.16: filled, 64% on S, 35% on Ga", "0.36: filled, 59% on S, 36% on Ga, 5% on Al", "0.75: filled, 44% on Ga, 42% on S, 14% on Al", "1.94: filled, 57% on Ga, 31% on S, 12% on Al"], "r²SCAN+rVV10 with spin–orbit coupling": ["0.06 (×2): filled", "0.17 (×2): filled", "0.36 (×2): filled", "0.71 (×2): filled", "1.84 (×2): filled"]}, "charge_correction_eV": 3.1, "nearest_atoms": ["Al 0.00 -0.68 1.36", "Ga -1.69 1.32 1.23", "Ga 1.69 1.32 1.23", "S 1.73 -2.27 2.29", "S -1.73 -2.27 2.29", "Ga 0.00 -1.18 -1.11", "S -1.76 3.60 2.21", "S 1.76 3.60 2.21", "Ga 1.77 -4.36 1.29", "Ga -1.77 -4.36 1.29", "Ga 3.59 -1.36 1.25", "Ga -3.59 -1.36 1.25"], "next_states_found": [{"higher_by_eV": {"HSE06": 0.1}, "net_spin_μB": 0, "structure": "One Ga lies 1.04 Å sideways from a site of Ga, with 2 Ga at 2.48 and 2.53 Å, 1 Al at 2.55 Å and 1 S at 2.68 Å. From it, that site's other neighbours are 1 S at 3.09 Å. One Al lies 0.11 Å outwards and 0.32 Å sideways from a site of Ga, with 2 S at 2.30 and 2.38 Å and 2 Ga at 2.55 Å. A site of S is empty. The sheet bends by 0.2 Å across the cell."}]}], "run_times": ["r²SCAN+rVV10 single point in our DFT code (48 atoms): 14 s on 4 vCPUs (AMD EPYC).", "r²SCAN+rVV10 rough relaxations of the search, up to eight in turn, in our DFT code, 16 runs (47 atoms): 33 to 930 s each on 4 vCPUs (AMD EPYC 9755).", "relaxations with a learned potential, and not DFT (47 atoms): 8 s on one shared H100.", "r²SCAN+rVV10 single point in our DFT code, 7 runs (143 to 144 atoms): 38 to 230 s each on 16 vCPUs (AMD EPYC, AMD EPYC 9755).", "r²SCAN+rVV10 relaxation in our DFT code, 7 runs (143 atoms): 118 to 534 s each on 16 vCPUs (AMD EPYC 9755).", "HSE06 single point in our DFT code (144 atoms): 14 s on one H200.", "HSE06 relaxation in our DFT code, 15 runs (143 atoms): 12 to 22 s each on one H100.", "HSE06 search for a lower electronic state in our DFT code, 5 runs (143 atoms): 34 to 42 s each on one H100.", "r²SCAN+rVV10 search for a lower electronic state in our DFT code, 5 runs (143 atoms): 290 to 507 s each on 16 vCPUs (AMD EPYC 9755).", "screened hybrid single point in our DFT code (144 atoms): 35 s on one H200.", "screened hybrid single point with a search for a lower electronic state in our DFT code, 5 runs (143 atoms): 40 to 103 s each on one H100.", "rev-vdW-DF2 single point in our DFT code (144 atoms): 43 s on 16 vCPUs (AMD EPYC).", "rev-vdW-DF2 relaxation with a search for a lower electronic state in our DFT code, 5 runs (143 atoms): 148 to 440 s each on 16 vCPUs (AMD EPYC 9755).", "r²SCAN+rVV10 spin–orbit single point in our DFT code (144 atoms): 12 s on one H200.", "r²SCAN+rVV10 spin–orbit single point with a search for a lower electronic state in our DFT code, 5 runs (143 atoms): 12 to 33 s each on one H100.", "r²SCAN+rVV10 single point in our DFT code (256 atoms): 74 s on 32 vCPUs (AMD EPYC).", "r²SCAN+rVV10 relaxation in our DFT code, 5 runs (255 atoms): 14 to 25 s each on one H100."]}